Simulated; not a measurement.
{"formula": "TiAl2", "space_group": "I4_1/amd", "property": "relaxed structure and formation energy", "method": {"name": "r²SCAN", "program": "dft", "known_error": "On alloys and other crystals with few anions or none in our tests, it missed measured formation enthalpies by 0.05 eV per atom and volumes by 1.5% on average."}, "notes": ["A learned potential took the relaxation's first steps, and DFT finished it. No distortion of lower symmetry was looked for, except any that an order of spins or orbitals brings, so the crystal may be unstable against one.", "The hull is built from a list of measured and predicted phases of these elements, in the same method. Most of those were relaxed by a learned potential and then loosely by DFT, which in a few left the potential's cell as it was.", "In our tests the cohesive energies of 22 transition metals missed by 0.4 eV per atom on average, and a compound carries its elements' errors in proportion.", "The states at the Fermi level are averaged over about 0.1 eV.", "A label such as Al1 counts that element's sites, in the structure's order.", "The formation energy is relative to ω-Ti (lower in r²SCAN than its usual form) and fcc Al."], "values": {"formation_energy_eV_per_atom": -0.471, "energy_above_hull_meV_per_atom": 0, "cohesive_energy_eV_per_atom": 4.43, "band_gap_eV": 0.0, "states_at_fermi_level_per_eV_per_atom": 0.33, "unenhanced_sommerfeld_coefficient_mJ_per_K2_per_mol_of_atoms": 0.77, "density_g_per_cm3": 3.59, "volume_Å3_per_atom": 15.7, "magnetic_order": "none", "dimensions_of_bonding": 3, "is_polar": false, "nearest_neighbours_Å": {"Al–Al": 2.72, "Ti–Al": 2.73}, "neighbours": {"Ti": "10 Al (4 at 2.73, 4 at 2.80 and 2 at 2.86 Å) and 2 Ti at 3.01 Å [cuboctahedron]", "Al1": "4 Ti at 2.73 Å and 8 Al (4 at 2.79 and 4 at 2.87 Å) [cuboctahedron]", "Al2": "6 Al (2 at 2.72 and 4 at 2.87 Å) and 6 Ti (4 at 2.80 and 2 at 2.86 Å) [cuboctahedron]"}, "lowest_mixture_of_other_formulas": [{"formula": "Ti3Al5", "space_group": "I4/mmm", "share_of_atoms": 0.667, "formation_energy_eV_per_atom": -0.456, "structure_is_from": "Alexandria"}, {"formula": "TiAl3", "space_group": "I4/mmm", "share_of_atoms": 0.333, "formation_energy_eV_per_atom": -0.44}], "energy_above_that_mixture_meV_per_atom": -20}, "measured": ["Measured: density 3.512 g/cm³ (X-ray density).", "Measured on TiAl2 (Cmmm): volume 16.09 Å³/atom (diffraction)."], "structure": {"origin_choice": 2, "cell": {"a": 3.95, "c": 24.164}, "sites": [["Ti", "8e", 0, 0.25, 0.297], ["Al", "8e", 0, 0.25, 0.125], ["Al", "8e", 0, 0.25, 0.7887]], "relaxed_in": "r²SCAN", "before_relaxation": {"source": "a calculated one from the Materials Project", "space_group": "I4_1/amd", "origin_choice": 2, "cell": {"a": 3.949, "c": 24.153}, "sites": [["Ti", "8e", 0, 0.25, 0.297], ["Al", "8e", 0, 0.25, 0.125], ["Al", "8e", 0, 0.25, 0.7886]]}}, "notes_on_the_results": {"notes": ["Another structure of this formula, a measured one (COD 1528043) in space group Cmmm, lies 4 meV per atom above the crystal, which counts as a tie, and has nearly the same volume.", "The relaxed crystal is itself among the listed phases, one from the Materials Project, and the Materials Project or the COD lists a sample in its space group.", "No lower state came from starting with parallel or opposed spins."]}, "run_times": {"relaxation_and_ground_state": ["r²SCAN single point, 9 runs (12 atoms): from 5 s (200 k-points, light settings) to 41 s (243 k-points, spin-polarised, light settings) on 4 vCPUs (Intel Xeon), summing to 3.3 min.", "r²SCAN single point, 3 runs (spin-polarised, light settings): from 13 s (12 atoms, 243 k-points) to 94 s (24 atoms, 100 k-points) on 16 vCPUs (Intel Xeon), summing to 2.1 min.", "r²SCAN relaxation (12 atoms, 200 k-points, 6 steps): 11 s on 16 vCPUs (Intel Xeon).", "r²SCAN single point with band energies (12 atoms, 256 k-points, bands at 119 k-points): 5 s on 16 vCPUs (Intel Xeon).", "Together these used 51 vCPU-minutes."]}}